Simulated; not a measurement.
{"material": "amorphous Ga₂₈Si₂₀Ge₈Se₄₄", "nominal_atomic_percent": {"Ga": 28.0, "Ge": 8.0, "Se": 44.0, "Si": 20.0}, "how_its_cells_were_made": "A learned potential (a NEP) cooled 6 melts of about 100 atoms (starting temperature 1200 K) at 0.7 K/ps, under 0.3 GPa, and another, PET-MAD, annealed them. VASP, in r²SCAN+rVV10 without spin, then relaxed each glass's atoms and volume at 0 K. The melts were cooled under a load, which was chosen to bring six trial glasses near their measured densities. So fast a quench leaves more disorder than a real glass has, and the composition may really crystallise or unmix.", "cells": 6, "density": {"method": "The volume that VASP's r²SCAN+rVV10 gave after the learned potential's quench.", "known_error": "It was about 4% under the measured density in 32 chalcogenide glasses and films.", "g_per_cm3": 4.38}, "thermal_conductivity": {"method": "Calculated by the harmonic theory of Allen and Feldman, in r²SCAN+rVV10 without spin, by our plane-wave PAW DFT code. That relaxed each cell's atoms again at its volume, to 0.003 eV/Å, and found its force constants by perturbation theory, at 420 eV and Γ. They were interpolated to 4×4×4 wavevectors, with the long-ranged forces of the Born charges. Those forces are left out in cell 6, where the filled and empty levels at that k-point, which may be a defect's, lie within 0.5 eV, and the levels there are smeared by 0.05 eV. A mode's diffusivity sums its couplings to the others by the heat flux, and we gave that sum's delta function a Gaussian's standard deviation of 0.51 to 0.55 meV, which is four spacings of the lower half of the modes. The modes have Bose–Einstein statistics, and the structure is frozen at every temperature. Anharmonicity, the long free paths of sound waves, any electrons' heat and a film's interfaces are left out.", "known_error": "It usually reads low, and it failed its check on changes. For about 35 chalcogenide glasses and films at room temperature, it gave a median of about 0.75 of the measured value, and 0.6 to 1.15 for eight in ten. Most bulk selenides read about 0.7, as did Ge₂Sb₂Te₅, the best-measured film, while one laboratory's films and two Te-rich glasses mostly read high. It followed the changes among bulk Ge–Ga–Se glasses, but among like tellurides it did worse than assuming none. Other temperatures are unchecked, and many such glasses soften or crystallise below 600 K.", "numerical_tests": "In tests on about ten chalcogenide cells, another k-point moved the value at 300 K by up to 4%, and the recommended 500 eV by about 1% at most. Leaving out the Born charges' forces lowered it by 2 to 6%. VASP's force constants, with our own sum, gave 7% more in one cell. Twice the atoms moved GeSe₂'s by −1 ± 3%.", "at_300_k_w_per_m_k": 0.244, "its_standard_error_over_the_cells": 0.004, "by_cell_at_300_k_w_per_m_k": {"1": 0.24, "2": 0.244, "3": 0.238, "4": 0.262, "5": 0.235, "6": 0.247}, "thermal_diffusivity_at_300_k_mm2_per_s": 0.16, "by_temperature_w_per_m_k": {"100 K": 0.208, "150 K": 0.228, "200 K": 0.237, "250 K": 0.242, "300 K": 0.244, "400 K": 0.247, "500 K": 0.249, "600 K": 0.249}}, "minimum_thermal_conductivity": {"method": "Cahill and Pohl's formula, for comparison, with the speeds of sound from Voigt's averages of VASP's r²SCAN+rVV10 elastic constants. For those a learned potential proposed how the ions follow a strain.", "known_error": "It reads high. For about 35 chalcogenides, the value at 300 K was a median 1.3 times the measured one, and 1.1 to 2.1 for eight in ten. Such cells' Young's moduli average about 14% under the measured ones, so the speeds are probably a little low.", "longitudinal_and_transverse_speeds_km_per_s": [3.72, 2.15], "at_300_k_w_per_m_k": 0.5, "at_high_temperature_w_per_m_k": 0.52}, "thermodynamics": {"method": "Our harmonic sums over the same r²SCAN+rVV10 modes of our DFT code, at constant volume.", "known_error": "They weren't checked against measurements. They leave out anharmonicity, expansion, the glass transition and the configurational entropy.", "heat_capacity_j_per_g_k": {"100 K": 0.228, "150 K": 0.286, "200 K": 0.318, "250 K": 0.337, "300 K": 0.348, "400 K": 0.361, "500 K": 0.368, "600 K": 0.371}, "vibrational_entropy_at_300_k_j_per_k_and_mole_of_atoms": 34.3, "zero_point_energy_mev_per_atom": 34.6}, "vibrations": {"method": "Our sums over the same harmonic r²SCAN+rVV10 modes and Allen–Feldman diffusivities of our DFT code, with the cells pooled. A participation ratio is 1 where all atoms share a mode's energy equally.", "known_error": "They weren't checked against measurements. In four cells of various glasses, VASP's wavenumbers agreed within about 5 cm⁻¹ (root mean square). So small a cell describes the lowest band poorly, and overstates a localised mode's participation ratio.", "columns": ["per cent of the modes", "their mean diffusivity in mm²/s", "per cent of the conductivity at 300 K", "their mean participation ratio at Γ", "per cent of the infrared intensity at Γ, by the Born charges of cells 1, 2, 3, 4 and 5"], "by_wavenumber_per_cm": {"0 to 50": [6.5, 0.54, 23.9, 0.33, 0.9], "50 to 100": [23.4, 0.265, 41.8, 0.45, 4.3], "100 to 150": [17.3, 0.151, 17.3, 0.39, 8.3], "150 to 200": [13.8, 0.1, 8.9, 0.29, 19.1], "200 to 250": [14.0, 0.064, 5.5, 0.24, 26.0], "250 to 300": [8.2, 0.033, 1.6, 0.13, 11.8], "300 to 350": [2.9, 0.013, 0.2, 0.06, 4.6], "350 to 400": [6.2, 0.016, 0.5, 0.06, 13.0], "400 to 450": [4.7, 0.013, 0.3, 0.04, 8.6], "450 to 500": [2.3, 0.007, 0.1, 0.04, 2.7], "500 to 550": [0.6, 0.001, 0.0, 0.03, 0.7]}}, "dielectric_response": {"method": "Perturbation theory in r²SCAN+rVV10 by our DFT code, on one shifted k-point, with the ions' part from the harmonic modes at Γ. One soft mode can dominate that part in a cell, so these are medians over cells 1, 2, 3, 4 and 5.", "known_error": "These weren't checked against measurements, and defect levels in a quenched cell's gap can inflate them. In 99 chalcogenide cells the electronic constant was a median 6% above that of a method in VASP, and the static one 9%. In cells 1, 2, 4 and 5, the program warned that the k-points may be too few for this response.", "electronic_dielectric_constant": 9.26, "static_dielectric_constant": 13.9, "mean_born_charges_e": {"Ga": 2.15, "Ge": 0.56, "Se": -1.89, "Si": 0.95}}, "run_times": ["r²SCAN+rVV10 relaxation, perturbation theory with a field and Allen–Feldman sums in our DFT code, 5 runs (100 atoms): 2,372 to 2,746 s each on 16 vCPUs (AMD EPYC).", "r²SCAN+rVV10 relaxation, perturbation theory and Allen–Feldman sums in our DFT code (100 atoms): 2,439 s on 16 vCPUs (AMD EPYC)."]}